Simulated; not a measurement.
{"formula": "Cs2CuSbBr6", "space_group": "Fm-3m", "property": "effective masses", "method": {"name": "r²SCAN+rVV10 without spin–orbit coupling or phonons, as the bare bands' conductivity masses, averaged over each edge's carriers at 300 K", "program": "The DFT code and BoltzTraP2 26.3.1"}, "notes": ["The distance to the next band is the least at one k-point, among the states within 0.1 eV of the edge.", "Spin–orbit coupling on its heavy atoms can change the masses markedly.", "The remaining notes are on the crystal's structure and ground state.", "r²SCAN binds monovalent Cu in halides too weakly against divalent Cu and the metal, by 0.3 to 0.5 eV for each Cu atom in our tests against measurement. So it makes the real CuCl, CuBr and CuI unstable, and halides with less Cu too stable.", "r²SCAN+rVV10 puts Cu's and Ag's filled d levels too high, so such a compound's gap is typically 1 to 2 eV too narrow, and can close."], "caution": "Some of these results are doubtful; see the notes after them.", "values": {"electron_mass_mₑ": 0.28, "electron_density_of_states_mass_mₑ": 0.7, "effective_density_of_conduction_states_at_300_K_per_cm3": 1.5e+19, "conduction_bottom_at": "L", "distance_to_the_next_conduction_band_eV": 2.24, "hole_mass_mₑ": 0.38, "hole_density_of_states_mass_mₑ": 1.1, "effective_density_of_valence_states_at_300_K_per_cm3": 2.7e+19, "valence_top_at": "X", "distance_to_the_next_valence_band_eV": 0.55}, "structure": {"cell": {"a": 10.853}, "sites": [["Cs", "8c", 0.25, 0.25, 0.25], ["Cu", "4a", 0, 0, 0], ["Sb", "4b", 0.5, 0.5, 0.5], ["Br", "24e", 0.2413, 0, 0]], "relaxed_in": "r²SCAN+rVV10", "starting_structure": "a calculated one from the Alexandria database"}, "ground_state": {"method": "r²SCAN+rVV10", "program": "dft", "energy_above_hull_meV_per_atom": 18, "magnetic_order": "none"}, "notes_on_the_results": {"notes": ["The gap of these bands, 0.47 eV, is well under HSE06's with spin–orbit coupling, 1.10, so a light band's mass is probably too light."], "on_the_method": {"known_error": "These bands' gap is far from HSE06's, which our tests don't cover, and a light band's mass can then be off by a factor of two or more."}}, "run_times": {"this_property": ["r²SCAN+rVV10 single point with band energies (10 atoms, 4×4×4 k-mesh, bands at 16 k-points): 9 s on 4 vCPUs (Intel Xeon).", "r²SCAN+rVV10 single point with band energies, 5 runs (10 atoms, 4×4×4 k-mesh): from 11 s (bands at 149 k-points) to 25 s (bands at 320 k-points) on 16 vCPUs (Intel Xeon), summing to 76 s.", "BoltzTraP2, band interpolation and Boltzmann transport (10 atoms, 2 bands, 422 irreducible k-points): 9 s on 4 vCPUs (AMD EPYC).", "Together these used 21 vCPU-minutes."]}}